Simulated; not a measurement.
{"formula": "Ca2ZnRhO5", "space_group": "Cmc2_1", "property": "orbital make-up of the electronic states", "method": {"name": "r²SCAN, with Löwdin's projections of the states", "program": "our DFT code", "known_error": "In our tests on 61 crystals, our DFT code and VASP agreed within 0.05 eV on a centre and 1 point on a share nine times in ten, but another choice of orbitals often changes a share by 10 to 60% of itself, and typically moves a centre by 0.1 eV, or by 0.3 for an early metal's d and 0.7 for a metal's p."}, "notes": ["Our DFT code projects the states on free atoms' orbitals, made orthogonal by Löwdin's method, and our own script averages over energy, so counts and shares are approximate.", "A shell's centre is the mean energy of the middle 80% of its filled states, over all its element's atoms, and its marks are the means around their 10% and 90% points. Its count includes its share of the bonds, so a formally empty shell has one too.", "What a shell has below the lowest energy that is counted, as in the 2s bands of N, O and F, is left out, so its count can be short.", "In our tests against measurement (in arXiv:1505.05245 and arXiv:2007.11150), r²SCAN put the d states of Zn and Cd 1.6 to 3.2 eV too high.", "Energies are from the Fermi level, and states are counted down to −12 eV, or −17 for Zn 3d. A shell may have gaps between its marks, so its centre is a mean and needn't be a level. Weight in a distant band can pull a mark far out, and the centre too.", "Densities of states are of both spins, and are converged to about 5%, except beside narrow peaks and in dips. Those at the Fermi level are averaged over about 0.1 eV, so beside a steep edge they take in its tail.", "The rest of the states lies in shells that aren't named, such as most elements' outer s, or in no orbital, as between the atoms. Most metals' empty p shells aren't projected on, so their neighbours' counts and shares take in part of that weight.", "The empty d shell of Ca is projected on for the shares, and not for the counts.", "The d shell of Ca is wide enough to take in part of the neighbours' states, so its weight at the Fermi level can be too high.", "The remaining notes are on the crystal's structure and ground state.", "Without a U, r²SCAN can turn an insulating oxide or halide with moments into a metal.", "r²SCAN can give a metal moments that are too large, or that the real one lacks, and can choose the wrong order."], "caution": "The crystal's structure or ground state is in some doubt; see the notes after the results.", "values": {"filled_shells": {"Zn 3d": {"electrons_per_atom": 9.9, "centre_eV": -5.41, "lower_mark_eV": -6.5, "upper_mark_eV": -2.9}, "Rh 4d": {"electrons_per_atom": 7.1, "centre_eV": -3.33, "lower_mark_eV": -6.3, "upper_mark_eV": -0.5}, "O 2p": {"electrons_per_atom": 5.2, "centre_eV": -3.21, "lower_mark_eV": -6.1, "upper_mark_eV": -1.1}}, "states_at_the_fermi_level_per_eV_per_atom": 0.16, "mean_states_per_eV_per_atom_in_ranges_from_the_fermi_level": {"−1.5 to 0 eV": 0.52, "−0.3 to 0 eV": 0.23, "0 to 0.3 eV": 0.3, "0 to 1.5 eV": 0.074}, "shares_at_the_fermi_level_percent": {"Rh 4d": 48, "O 2p": 45, "Zn 3d": 3, "Ca 3d": 1, "the rest": 3}, "states_at_the_fermi_level_per_eV_per_atom_of_its_element": {"Ca 3d": 0.01, "Zn 3d": 0.039, "Rh 4d": 0.69, "O 2p": 0.13}}, "structure": {"cell": {"a": 3.194, "b": 13.784, "c": 9.401}, "sites": [["Ca", "4a", 0, 0.1175, 0], ["Ca", "4a", 0, 0.1236, 0.4198], ["Zn", "4a", 0, 0.4846, 0.2296], ["Rh", "4a", 0, 0.221, 0.7002], ["O", "4a", 0, 0.0785, 0.6716], ["O", "4a", 0, 0.2791, 0.0651], ["O", "4a", 0, 0.2873, 0.3323], ["O", "4a", 0, 0.369, 0.7024], ["O", "4a", 0, 0.4974, 0.4354]], "relaxed_in": "r²SCAN", "starting_structure": "a calculated one from the Alexandria database"}, "ground_state": {"method": "r²SCAN", "program": "our DFT code", "energy_above_hull_meV_per_atom": 47, "magnetic_order": "ferromagnetic", "kind_of_order_is_decided_in_this_method": false}, "notes_on_the_results": {"notes": ["Within 1.5 eV of the Fermi level the density of states, per eV and atom and averaged over about 0.1 eV, is highest (0.82) at the lower end of that range. Unaveraged, it is under 0.002, as in a gap or a very light band, from about +0.46 to +1.56 eV.", "The remaining notes are on the crystal's structure and ground state.", "The magnetic order is undecided, since the lowest states are too close to rank with confidence.", "The ground state leaves out spin–orbit coupling, which is strong on Rh, and can change or remove the moments, and with them the order and any gap."]}, "run_times": {"this_property": ["Our DFT code, r²SCAN single point with density of states, 2 runs (18 atoms, 484 k-points, 3,087-point k-mesh for the density of states, spin-polarised): 4.2 to 6.2 min each on 16 vCPUs (AMD EPYC).", "Of these, the runs added for the analysis of the shells (methods run: r²SCAN) used 67 vCPU-minutes.", "Of these, the runs added for the analysis of the Fermi level (methods run: r²SCAN) used 98 vCPU-minutes.", "A calculation may also rest on runs that weren't added for it."]}}